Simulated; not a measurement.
{"formula": "In2Te3", "space_group": "R-3m", "property": "surface energy and work function", "of": {"face": "(1 0 -1 4)", "termination": "In, with Te at 0.88 Å beneath it as cut"}, "method": {"name": "r²SCAN+rVV10 on a slab", "program": "dft", "known_error": "In our r²SCAN tests, work functions were 0.2 eV too low on average and up to 0.7 (37 faces of 16 crystals), and five elements' mean surface energies within 21% of measurement; compounds' are untested."}, "notes": ["The surface stress is rough: in our test on one face of a metal, it went from 0.8 to 1.9 N/m with the mesh and the thickness.", "Layers, chains or molecules can stay where the learned potential left them, with forces under the limit, so the outer atoms' moves are unsure.", "The cut breaks 12.8 In–Te (2.88 to 3.15 Å) bonds per nm², for the two new faces together.", "The slab is bare and stoichiometric. A learned potential (PET-OMat) chose its cut and starting positions, from which r²SCAN+rVV10 relaxed it, with its middle held. A reconstruction may have been missed, and no other thickness was tried.", "The values leave out spin–orbit coupling.", "The remaining notes are on the crystal's structure and ground state.", "A real form can lie above another if it is made at high pressure or temperature. DFT can also misrank two forms, as r²SCAN puts rutile above anatase, and hcp Co above bcc."], "caution": "Some of these results are doubtful; see the notes after them.", "values": {"surface_energy_J_per_m2": 0.54, "work_function_eV": 5.12, "tensile_surface_stress_averaged_over_directions_N_per_m": -0.4, "outer_atoms_move_out_from_slab_middle_A": {"In": -0.94}}, "structure": {"cell": {"a": 4.265, "c": 29.46}, "sites": [["In", "6c", 0, 0, 0.3998], ["Te", "3a", 0, 0, 0], ["Te", "6c", 0, 0, 0.2163]], "relaxed_in": "r²SCAN+rVV10", "starting_structure": "a calculated one from the Materials Project", "slab": {"atoms": 25, "thickness_A": 16.5, "surface_cell": {"a": 4.26, "b": 10.99, "gamma": 90.0}}}, "ground_state": {"method": "r²SCAN+rVV10", "program": "dft", "energy_above_hull_meV_per_atom": 43, "magnetic_order": "none"}, "notes_on_the_results": {"notes": ["Relaxing moves Te atoms by up to 1.7 Å, so the values are of a face that has rearranged, and may no longer end as it was cut.", "Relaxed in the learned potential, the crystal itself gains a little by distorting, which may have lowered this surface energy by up to 0.03 J/m².", "Another cut of this face gives 0.54 J/m².", "The remaining notes are on the crystal's structure and ground state.", "Another structure of this formula, one from OQMD in space group Cc, lies 43 meV per atom below the crystal."]}, "run_times": {"this_property": ["The learned potential PET-OMat, first guess at the structure, which DFT may not use (5 atoms): 9 s on 4 vCPUs (AMD EPYC).", "The learned potential PET-OMat, screening and relaxations of candidate slabs, 4 runs (at most 112 atoms): from 66 s (1 face) to 2.9 min (14 faces) on 16 vCPUs, summing to 7.7 min.", "r²SCAN+rVV10 relaxation in a fixed cell, 6 runs (cell with vacuum): from 5.2 min (25 atoms, 36 k-points, 8 steps) to 89 min (60 atoms, 12 k-points, 12 steps) on 16 vCPUs, summing to 2.6 h.", "r²SCAN+rVV10 single point, 10 runs: from 18 s (5 atoms, 1,404 k-points) to 47 min (60 atoms, 20 k-points, cell with vacuum) on 16 vCPUs, summing to 69 min.", "r²SCAN+rVV10 single point (5 atoms, 1,300 k-points): 59 s on 4 vCPUs (AMD EPYC).", "Together these used 63 vCPU-hours.", "These runs were for 6 cuts of its faces together."]}}